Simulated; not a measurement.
{"formula": "AgAu2Cd4", "space_group": "R-3m", "property": "plasma frequency and Fermi velocity", "method": {"name": "r²SCAN", "program": "The DFT code and BoltzTraP2 26.3.1", "known_error": "In our tests on 28 metals, its plasma frequencies missed the measured ones by 13% in the median and were mostly too high, most of all in the magnets Fe and FeSn, at 1.7 and 2.6 times the measured."}, "notes": ["BoltzTraP2 interpolated the bands from 2891 irreducible k-points. The sums over the Fermi surface are at 300 K, without spin–orbit coupling. The plasma frequency is Drude's, unscreened. All electrons are taken to have one mean free path λ, which isn't calculated. Correlations that make electrons heavier are left out."], "values": {"plasma_frequency_eV": 7.07, "rms_fermi_velocity_1e5_m_per_s": 11.5, "resistivity_times_mean_free_path_1e-16_ohm_m2": 12.0, "lowest_plasma_frequency_eV": 6.09, "highest_plasma_frequency_eV": 7.51, "resistivity_times_mean_free_path_along_best_axis_1e-16_ohm_m2": 11.0, "resistivity_times_mean_free_path_along_worst_axis_1e-16_ohm_m2": 14.8}, "structure": {"cell": {"a": 4.688, "c": 22.528}, "sites": [["Ag", "3a", 0, 0, 0], ["Au", "6c", 0, 0, 0.2518], ["Cd", "6c", 0, 0, 0.1286], ["Cd", "6c", 0, 0, 0.3817]], "relaxed_in": "r²SCAN", "starting_structure": "a calculated one from the Alexandria database"}, "ground_state": {"method": "r²SCAN", "program": "dft", "energy_above_hull_meV_per_atom": 0, "magnetic_order": "none"}, "notes_on_the_results": {"notes": ["The plasma frequency is 7.51 eV in the ab plane and 6.09 along c, with a root mean square of 7.07. On their own k-mesh, these sums have 0.30 states per eV and atom at the Fermi level.", "The resistivity times λ is 11.0 × 10⁻¹⁶ Ω m² in the ab plane and 14.8 along c, with a harmonic mean of 12.0."]}, "run_times": {"this_property": ["r²SCAN single point with band energies, 2 runs (7 atoms, 338 k-points): 26 s (bands at 58 k-points) and 30 s (bands at 144 k-points) on 4 vCPUs (Intel Xeon).", "r²SCAN single point with band energies, 8 runs (7 atoms, 338 k-points): from 10 s (bands at 320 k-points) to 35 s (bands at 1,030 k-points) on 16 vCPUs (Intel Xeon), summing to 2.7 min.", "BoltzTraP2, band interpolation and Boltzmann transport, 5 runs (7 atoms): from 14 s (5 bands, 58 irreducible k-points) to 65 s (6 bands, 2,891 irreducible k-points) on 4 vCPUs (AMD EPYC), summing to 2.1 min.", "Together these used 55 vCPU-minutes."]}}